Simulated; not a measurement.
{"formula": "C16H15BrCl3NO2", "space_group": "P-1", "property": "electric field gradients and quadrupole couplings", "method": {"name": "r²SCAN+rVV10", "program": "dft", "known_error": "In our tests on 74 crystals, 83 quadrupole couplings of various elements lay typically 10% from the measured ones, and within 25% four times in five, though small ones can be far off."}, "notes": ["The gradients are for atoms at rest. Vzz is the tensor's principal value of largest size. A coupling is the size of eQVzz/h, for the isotope's tabulated quadrupole moment Q (Stone, IAEA, INDC(NDS)-0833, 2021). A site's number counts its element's sites in the structure's order.", "Our tests had no ²H, and no ¹⁴N in a molecule. Where water or a CH₃, NH₃ or NH₄ group turns, a measured coupling is an average, and can be far smaller.", "The remaining notes are on the crystal's structure and ground state.", "In a crystal of molecules, the gap in r²SCAN+rVV10 was typically 35 to 45% narrower than by G₀W₀ in our tests."], "caution": "Some of these results are doubtful; see the notes after them.", "structure": {"cell": {"a": 7.332, "b": 9.922, "c": 12.193, "alpha": 76.22, "beta": 80.75, "gamma": 77.05}, "sites": [["C", "2i", 0.0485, 0.2763, 0.4113], ["C", "2i", 0.0858, 0.04, 0.3566], ["C", "2i", 0.0896, 0.9231, 0.6734], ["C", "2i", 0.1028, 0.6709, 0.6705], ["C", "2i", 0.1632, 0.1315, 0.4068], ["C", "2i", 0.2175, 0.5304, 0.6549], ["C", "2i", 0.2204, 0.7855, 0.6601], ["C", "2i", 0.2283, 0.3807, 0.8612], ["C", "2i", 0.2646, 0.408, 0.7424], ["C", "2i", 0.26, 0.6954, 0.1488], ["C", "2i", 0.2856, 0.2436, 0.9193], ["C", "2i", 0.2871, 0.4887, 0.5538], ["C", "2i", 0.3611, 0.7418, 0.747], ["C", "2i", 0.3603, 0.2958, 0.6879], ["C", "2i", 0.3781, 0.1325, 0.8657], ["C", "2i", 0.4175, 0.1586, 0.7482], ["H", "2i", 0.0191, 0.7311, 0.5011], ["H", "2i", 0.0316, 0.6569, 0.7575], ["H", "2i", 0.1433, 0.3507, 0.3983], ["H", "2i", 0.1458, 0.9967, 0.706], ["H", "2i", 0.1733, 0.9381, 0.3492], ["H", "2i", 0.1564, 0.4631, 0.906], ["H", "2i", 0.2901, 0.7226, 0.8337], ["H", "2i", 0.283, 0.5495, 0.4679], ["H", "2i", 0.3427, 0.9014, 0.5223], ["H", "2i", 0.4024, 0.7007, 0.1584], ["H", "2i", 0.4199, 0.0272, 0.9156], ["H", "2i", 0.4414, 0.8248, 0.7383], ["H", "2i", 0.453, 0.2973, 0.5141], ["H", "2i", 0.4591, 0.6452, 0.7338], ["H", "2i", 0.4885, 0.0741, 0.705], ["O", "2i", 0.314, 0.0898, 0.4481], ["O", "2i", 0.3186, 0.8049, 0.5469], ["N", "2i", 0.3715, 0.3488, 0.5733], ["Br", "2i", 0.235, 0.2014, 0.0811], ["Cl", "2i", 0.1219, 0.7019, 0.2819], ["Cl", "2i", 0.1746, 0.842, 0.0438], ["Cl", "2i", 0.2669, 0.5335, 0.1096]], "relaxed_in": "r²SCAN+rVV10", "starting_structure": "a measured one from the Crystallography Open Database"}, "values": {"sites": {"C1": {"Vzz_1e21_V_per_m2": -0.47, "asymmetry": 0.65}, "C2": {"Vzz_1e21_V_per_m2": 2.71, "asymmetry": 0.48}, "C3": {"Vzz_1e21_V_per_m2": 4.39, "asymmetry": 0.3}, "C4": {"Vzz_1e21_V_per_m2": -0.74, "asymmetry": 0.26}, "C5": {"Vzz_1e21_V_per_m2": 5.28, "asymmetry": 0.25}, "C6": {"Vzz_1e21_V_per_m2": 0.7, "asymmetry": 0.83}, "C7": {"Vzz_1e21_V_per_m2": 3.51, "asymmetry": 0.24}, "C8": {"Vzz_1e21_V_per_m2": 2.12, "asymmetry": 0.15}, "C9": {"Vzz_1e21_V_per_m2": 1.96, "asymmetry": 0.1}, "C10": {"Vzz_1e21_V_per_m2": -4.28, "asymmetry": 0.07}, "C11": {"Vzz_1e21_V_per_m2": 3.3, "asymmetry": 0.91}, "C12": {"Vzz_1e21_V_per_m2": -2.52, "asymmetry": 0.12}, "C13": {"Vzz_1e21_V_per_m2": 0.64, "asymmetry": 0.24}, "C14": {"Vzz_1e21_V_per_m2": -2.35, "asymmetry": 0.2}, "C15": {"Vzz_1e21_V_per_m2": 2.11, "asymmetry": 0.38}, "C16": {"Vzz_1e21_V_per_m2": 2.22, "asymmetry": 0.16}, "H1": {"Vzz_1e21_V_per_m2": 2.74, "asymmetry": 0.04, "isotope": "2H", "quadrupole_coupling_size_MHz": 0.19, "highest_NQR_line_MHz": 0.144}, "H2": {"Vzz_1e21_V_per_m2": 2.63, "asymmetry": 0.01, "isotope": "2H", "quadrupole_coupling_size_MHz": 0.182, "highest_NQR_line_MHz": 0.137}, "H3": {"Vzz_1e21_V_per_m2": 2.77, "asymmetry": 0.04, "isotope": "2H", "quadrupole_coupling_size_MHz": 0.191, "highest_NQR_line_MHz": 0.145}, "H4": {"Vzz_1e21_V_per_m2": 2.74, "asymmetry": 0.04, "isotope": "2H", "quadrupole_coupling_size_MHz": 0.19, "highest_NQR_line_MHz": 0.144}, "H5": {"Vzz_1e21_V_per_m2": 2.83, "asymmetry": 0.06, "isotope": "2H", "quadrupole_coupling_size_MHz": 0.196, "highest_NQR_line_MHz": 0.15}, "H6": {"Vzz_1e21_V_per_m2": 2.89, "asymmetry": 0.08, "isotope": "2H", "quadrupole_coupling_size_MHz": 0.2, "highest_NQR_line_MHz": 0.154}, "H7": {"Vzz_1e21_V_per_m2": 2.77, "asymmetry": 0.03, "isotope": "2H", "quadrupole_coupling_size_MHz": 0.191, "highest_NQR_line_MHz": 0.145}, "H8": {"Vzz_1e21_V_per_m2": 2.93, "asymmetry": 0.09, "isotope": "2H", "quadrupole_coupling_size_MHz": 0.202, "highest_NQR_line_MHz": 0.156}, "H9": {"Vzz_1e21_V_per_m2": 3.51, "asymmetry": 0.17, "isotope": "2H", "quadrupole_coupling_size_MHz": 0.242, "highest_NQR_line_MHz": 0.192}, "H10": {"Vzz_1e21_V_per_m2": 2.65, "asymmetry": 0.01, "isotope": "2H", "quadrupole_coupling_size_MHz": 0.183, "highest_NQR_line_MHz": 0.138}, "H11": {"Vzz_1e21_V_per_m2": 2.89, "asymmetry": 0.08, "isotope": "2H", "quadrupole_coupling_size_MHz": 0.2, "highest_NQR_line_MHz": 0.154}, "H12": {"Vzz_1e21_V_per_m2": 2.82, "asymmetry": 0.04, "isotope": "2H", "quadrupole_coupling_size_MHz": 0.195, "highest_NQR_line_MHz": 0.148}, "H13": {"Vzz_1e21_V_per_m2": 3.09, "asymmetry": 0.2, "isotope": "2H", "quadrupole_coupling_size_MHz": 0.214, "highest_NQR_line_MHz": 0.171}, "H14": {"Vzz_1e21_V_per_m2": 2.82, "asymmetry": 0.02, "isotope": "2H", "quadrupole_coupling_size_MHz": 0.195, "highest_NQR_line_MHz": 0.147}, "H15": {"Vzz_1e21_V_per_m2": 2.85, "asymmetry": 0.06, "isotope": "2H", "quadrupole_coupling_size_MHz": 0.197, "highest_NQR_line_MHz": 0.151}, "O1": {"Vzz_1e21_V_per_m2": -17.3, "asymmetry": 0.16, "isotope": "17O", "quadrupole_coupling_size_MHz": 10.7, "highest_NQR_line_MHz": 3.2}, "O2": {"Vzz_1e21_V_per_m2": -16.8, "asymmetry": 0.89, "isotope": "17O", "quadrupole_coupling_size_MHz": 10.4, "highest_NQR_line_MHz": 2.8}, "N": {"Vzz_1e21_V_per_m2": -5.79, "asymmetry": 0.36, "isotope": "14N", "quadrupole_coupling_size_MHz": 2.86, "highest_NQR_line_MHz": 2.4}, "Br": {"Vzz_1e21_V_per_m2": 72.3, "asymmetry": 0.06, "isotope": "79Br", "quadrupole_coupling_size_MHz": 540, "highest_NQR_line_MHz": 270}, "Cl1": {"Vzz_1e21_V_per_m2": 37.8, "asymmetry": 0.04, "Vzz_axis": "towards a neighbouring C", "isotope": "35Cl", "quadrupole_coupling_size_MHz": 74.8, "highest_NQR_line_MHz": 37.4}, "Cl2": {"Vzz_1e21_V_per_m2": 38.7, "asymmetry": 0.04, "Vzz_axis": "towards a neighbouring C", "isotope": "35Cl", "quadrupole_coupling_size_MHz": 76.4, "highest_NQR_line_MHz": 38.2}, "Cl3": {"Vzz_1e21_V_per_m2": 38.4, "asymmetry": 0.04, "Vzz_axis": "towards a neighbouring C", "isotope": "35Cl", "quadrupole_coupling_size_MHz": 75.9, "highest_NQR_line_MHz": 38.0}}}, "ground_state": {"method": "r²SCAN+rVV10", "program": "dft", "energy_above_hull_meV_per_atom": 257, "magnetic_order": "none"}, "notes_on_the_results": {"notes": ["By Löwdin's projections, Cl1's p orbital along the axis of Vzz holds 1.25 electrons, and the two across it 1.94 each on average; Cl2's p orbital along the axis of Vzz holds 1.23 electrons, and the two across it 1.94 each on average; Cl3's p orbital along the axis of Vzz holds 1.23 electrons, and the two across it 1.94 each on average. These counts move charge from anions to cations, so they compare only between sites with like neighbours, and to about 0.03 electron. In our tests such counts followed large changes of a gradient, but not always those of about 10%.", "Where the asymmetry is near 1, Vzz's sign and axis say little.", "The remaining notes are on the crystal's structure and ground state.", "Its volume ends 7% smaller than in the measured structure from which it began. The calculation leaves out thermal and zero-point expansion."]}, "run_times": {"this_property": ["r²SCAN+rVV10 single point with electric field gradients (76 atoms, 60 k-points): 84 s on 16 vCPUs (Intel Xeon).", "r²SCAN+rVV10 single point (76 atoms, 60 k-points): 1.7 min on 16 vCPUs (Intel Xeon).", "Together these used 50 vCPU-minutes."]}}